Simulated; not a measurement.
{"material": "amorphous Al₀.₆Ga₀.₄O₁.₅ on SiGe₃", "family": "amorphous insulators on silicon, germanium and other cubic channels", "design": {"channel": "SiGe3", "host": "Al", "guest": "Ga", "share": 0.4, "nitrogen": 0}, "what": "one cell of amorphous Al₀.₆Ga₀.₄O₁.₅", "formula": "Al30Ga20O75", "method": "Quenched from the melt with the learned potential PET-MAD, which also gave the vibrations, and relaxed with its cell in r²SCAN (our DFT code). The gap with vibrations is from one snapshot, so its difference from the gap at rest is noisy. A gap is at Γ. It passes over one filled level for every 20 anions, and up to as many empty ones that are spread over fewer than ten atoms. The optical permittivity is from r²SCAN in VASP.", "check_against_measurements": {"summary": "This method failed its check, against internal photoemission from one group on 12 channels and photoemission from seven groups on silicon. Between channels, a change in the insulator's conduction edge over the channel's valence edge was 0.68 eV off (root mean square), where 0.5 was allowed and predicting no change gives 0.70. A change of insulator was 0.69 eV off for electrons, against 0.64, and 0.87 for holes, against 0.92. Without silica, both were about twice as far off as predicting no change. Against internal photoemission, the conduction edges of insulators other than silica lay 0.5 eV too low on silicon, on average, and 0.5 eV too high on germanium. Barriers for holes were 0.7 eV too high on average, and Al₂O₃'s and HfO₂'s on silicon 0.9 to 2.3 eV too high. Nine of the alloy channels weren't compared, SiGe among them. The channel's gap, which the barrier for electrons subtracts, is unchecked, as are the density, the permittivity and the bonds.", "properties": {}}, "caveats": ["By our own rule, a cell is partly crystallised if its cations' strongest Bragg peak is over half a perfect crystal's. Glassy ones have 0.15 to 0.4 of it, and some lie between.", "The hybrid's gaps of these glasses can miss those of real films by about 2 eV either way. Silica's is 9.9 eV against a measured 8.9 (Afanas'ev and Stesmans, 2000)."], "quench_ps": 13.8, "partly_crystallised": false, "density_g_cm3": 3.715, "optical_permittivity_zz": 2.908, "gap_ev": {"r2scan": 3.351, "hse06": 4.51, "dielectric_dependent_pbe0": 6.217, "dielectric_dependent_pbe0_with_vibrations": 5.812}, "cations": {"Al": {"anions_around": 4.467, "median_bond_angstrom": 1.8}, "Ga": {"anions_around": 4.2, "median_bond_angstrom": 1.868}}, "largest_force_left_ev_angstrom": 0.03, "structure_from_learned_potential": {"lattice_angstrom": [[11.486, 0.0, 0.0], [0.0, 11.486, 0.0], [0.0, 0.0, 11.486]], "sites_fractional": [["O", 0.9798, 0.835, 0.2363], ["O", 0.1689, 0.7622, 0.328], ["O", 0.4403, 0.6109, 0.9535], ["O", 0.7112, 0.9098, 0.7721], ["Al", 0.5901, 0.8279, 0.7209], ["O", 0.0661, 0.4928, 0.2042], ["Al", 0.3315, 0.9195, 0.0191], ["O", 0.8294, 0.3818, 0.8074], ["Al", 0.8684, 0.5332, 0.4794], ["O", 0.2364, 0.8146, 0.1041], ["O", 0.3176, 0.2223, 0.47], ["O", 0.3232, 0.6035, 0.7636], ["Al", 0.3337, 0.9615, 0.7803], ["O", 0.7114, 0.5351, 0.5058], ["Al", 0.5926, 0.3165, 0.0789], ["O", 0.9671, 0.188, 0.9248], ["Al", 0.364, 0.861, 0.576], ["Al", 0.1378, 0.4863, 0.0754], ["Al", 0.9768, 0.2718, 0.0474], ["Al", 0.7317, 0.316, 0.3194], ["Ga", 0.1445, 0.129, 0.7], ["Ga", 0.6086, 0.4222, 0.5484], ["Ga", 0.9102, 0.4837, 0.2041], ["Al", 0.3116, 0.5272, 0.9354], ["O", 0.7586, 0.8074, 0.0018], ["Al", 0.7037, 0.6893, 0.4951], ["Ga", 0.9787, 0.129, 0.3172], ["O", 0.9209, 0.5502, 0.9619], ["Al", 0.4579, 0.547, 0.6921], ["O", 0.0716, 0.816, 0.5122], ["O", 0.8331, 0.4385, 0.3402], ["Al", 0.7285, 0.0447, 0.8453], ["O", 0.3806, 0.0397, 0.9042], ["O", 0.6534, 0.8137, 0.5712], ["Ga", 0.6721, 0.3296, 0.7801], ["O", 0.6443, 0.0255, 0.9696], ["Ga", 0.9404, 0.2894, 0.476], ["Al", 0.5008, 0.0686, 0.99], ["O", 0.4506, 0.137, 0.2944], ["O", 0.0955, 0.2777, 0.7323], ["O", 0.8676, 0.3751, 0.0849], ["O", 0.6775, 0.2711, 0.1903], ["Ga", 0.0707, 0.8362, 0.0978], ["Al", 0.6089, 0.8593, 0.0142], ["O", 0.5296, 0.4561, 0.1277], ["O", 0.373, 0.9836, 0.4816], ["O", 0.0742, 0.5037, 0.7718], ["O", 0.1075, 0.0078, 0.8035], ["O", 0.1186, 0.0285, 0.296], ["O", 0.7041, 0.3062, 0.6089], ["O", 0.8523, 0.668, 0.5661], ["Al", 0.1443, 0.0884, 0.1556], ["Ga", 0.9419, 0.3339, 0.7058], ["O", 0.0839, 0.0423, 0.5803], ["O", 0.7143, 0.5698, 0.9904], ["O", 0.5522, 0.8071, 0.8829], ["O", 0.776, 0.782, 0.3785], ["O", 0.5854, 0.737, 0.1265], ["O", 0.4773, 0.2058, 0.0634], ["Ga", 0.7202, 0.9191, 0.4602], ["O", 0.843, 0.2165, 0.3701], ["Ga", 0.1765, 0.6, 0.6851], ["Al", 0.0956, 0.8982, 0.6549], ["Ga", 0.5707, 0.5934, 0.0481], ["O", 0.9306, 0.9049, 0.6571], ["Ga", 0.2963, 0.7529, 0.2405], ["O", 0.3701, 0.6107, 0.2834], ["O", 0.5971, 0.3376, 0.4026], ["Al", 0.9211, 0.0399, 0.5697], ["O", 0.4595, 0.5041, 0.5406], ["O", 0.6685, 0.158, 0.7625], ["O", 0.9646, 0.6217, 0.3839], ["O", 0.2473, 0.8841, 0.6696], ["O", 0.5201, 0.1636, 0.5366], ["O", 0.9178, 0.196, 0.6106], ["O", 0.0089, 0.1772, 0.1648], ["Ga", 0.5723, 0.7851, 0.2774], ["O", 0.355, 0.7308, 0.5111], ["Al", 0.8028, 0.4426, 0.9545], ["Al", 0.8376, 0.6713, 0.0243], ["Al", 0.2252, 0.2719, 0.3557], ["Ga", 0.0619, 0.8994, 0.3708], ["O", 0.4809, 0.9355, 0.0735], ["O", 0.665, 0.3455, 0.946], ["O", 0.4184, 0.8456, 0.2821], ["Al", 0.9234, 0.7502, 0.6671], ["Ga", 0.1522, 0.376, 0.8459], ["O", 0.0758, 0.2545, 0.3956], ["Al", 0.8908, 0.7244, 0.2922], ["O", 0.5794, 0.6743, 0.3906], ["O", 0.1674, 0.5915, 0.9619], ["Al", 0.3748, 0.1156, 0.5629], ["O", 0.0755, 0.991, 0.047], ["O", 0.9282, 0.0008, 0.4141], ["O", 0.305, 0.1049, 0.6955], ["Al", 0.4258, 0.7254, 0.8466], ["Ga", 0.0277, 0.6373, 0.8765], ["O", 0.9375, 0.422, 0.5625], ["Al", 0.8202, 0.8464, 0.8661], ["O", 0.9833, 0.7572, 0.9923], ["O", 0.8466, 0.6346, 0.1771], ["Ga", 0.3892, 0.4688, 0.2087], ["O", 0.1756, 0.5615, 0.5339], ["O", 0.8699, 0.9899, 0.8864], ["Ga", 0.4571, 0.9865, 0.3461], ["O", 0.0743, 0.728, 0.7238], ["Al", 0.4636, 0.2568, 0.4007], ["O", 0.2311, 0.2194, 0.2109], ["O", 0.7528, 0.0457, 0.5516], ["O", 0.5608, 0.4344, 0.72], ["Al", 0.6617, 0.1592, 0.6039], ["O", 0.5176, 0.6854, 0.7168], ["O", 0.321, 0.8343, 0.8844], ["Al", 0.0085, 0.0444, 0.9165], ["Al", 0.3671, 0.1638, 0.166], ["O", 0.2891, 0.0436, 0.1108], ["O", 0.6116, 0.9359, 0.3411], ["O", 0.364, 0.3597, 0.321], ["Ga", 0.1113, 0.6704, 0.4448], ["O", 0.8667, 0.7179, 0.8046], ["O", 0.0955, 0.3601, 0.9981], ["O", 0.4612, 0.9138, 0.6887], ["O", 0.2912, 0.4731, 0.0876], ["O", 0.3052, 0.3972, 0.8579], ["Ga", 0.433, 0.6225, 0.4357]]}, "structure_after_r2scan": {"lattice_angstrom": [[11.37, 0.249, -0.117], [0.249, 11.573, -0.036], [-0.117, -0.036, 11.57]], "sites_fractional": [["O", 0.9823, 0.8298, 0.2316], ["O", 0.1677, 0.6807, 0.2795], ["O", 0.4245, 0.6185, 0.9621], ["O", 0.7239, 0.8899, 0.7835], ["Al", 0.5932, 0.8229, 0.732], ["O", 0.0619, 0.461, 0.2103], ["Al", 0.3332, 0.9252, 0.0187], ["O", 0.8213, 0.385, 0.8111], ["Al", 0.8682, 0.5306, 0.4823], ["O", 0.2408, 0.8231, 0.1041], ["O", 0.3167, 0.2257, 0.4696], ["O", 0.3213, 0.609, 0.7612], ["Al", 0.3207, 0.9686, 0.7833], ["O", 0.7099, 0.5356, 0.5154], ["Al", 0.592, 0.3129, 0.0804], ["O", 0.9549, 0.1919, 0.9253], ["Al", 0.3725, 0.8644, 0.5791], ["Al", 0.1353, 0.4773, 0.0852], ["Al", 0.9737, 0.2779, 0.0443], ["Al", 0.7273, 0.3208, 0.3232], ["Ga", 0.1408, 0.1291, 0.7017], ["Ga", 0.6101, 0.4239, 0.5533], ["Ga", 0.9054, 0.4783, 0.2124], ["Al", 0.3031, 0.5287, 0.9463], ["O", 0.7637, 0.8028, 0.0063], ["Al", 0.7059, 0.6905, 0.5004], ["Ga", 0.9804, 0.1437, 0.3117], ["O", 0.9037, 0.5571, 0.9683], ["Al", 0.4558, 0.5512, 0.6915], ["O", 0.1053, 0.8192, 0.4661], ["O", 0.8229, 0.4438, 0.3433], ["Al", 0.734, 0.0298, 0.8436], ["O", 0.3819, 0.041, 0.9052], ["O", 0.6507, 0.8137, 0.5776], ["Ga", 0.6661, 0.3238, 0.7846], ["O", 0.6476, 0.0181, 0.9661], ["Ga", 0.9453, 0.2875, 0.4827], ["Al", 0.5034, 0.0677, 0.9903], ["O", 0.4513, 0.1384, 0.2969], ["O", 0.0873, 0.2818, 0.7341], ["O", 0.8604, 0.3794, 0.0856], ["O", 0.6778, 0.2709, 0.1947], ["Ga", 0.0751, 0.8398, 0.0922], ["Al", 0.6114, 0.8574, 0.0133], ["O", 0.5268, 0.4519, 0.1286], ["O", 0.3787, 0.9874, 0.4864], ["O", 0.0759, 0.5203, 0.7744], ["O", 0.1347, 0.0324, 0.826], ["O", 0.1226, 0.033, 0.2909], ["O", 0.7041, 0.3031, 0.6171], ["O", 0.8534, 0.6641, 0.5667], ["Al", 0.1466, 0.0939, 0.1548], ["Ga", 0.9269, 0.3258, 0.7086], ["O", 0.0821, 0.0389, 0.5837], ["O", 0.6952, 0.5646, 0.9959], ["O", 0.5509, 0.7992, 0.8884], ["O", 0.7844, 0.7871, 0.3874], ["O", 0.5905, 0.7358, 0.1285], ["O", 0.4793, 0.2037, 0.0661], ["Ga", 0.7105, 0.9151, 0.4668], ["O", 0.8452, 0.2257, 0.3734], ["Ga", 0.1761, 0.6022, 0.6777], ["Al", 0.1036, 0.8811, 0.612], ["Ga", 0.5533, 0.5935, 0.059], ["O", 0.9351, 0.8972, 0.6224], ["Ga", 0.2966, 0.7462, 0.2363], ["O", 0.4013, 0.6145, 0.2749], ["O", 0.5953, 0.3375, 0.4084], ["Al", 0.9199, 0.0402, 0.5605], ["O", 0.4618, 0.5121, 0.5402], ["O", 0.6747, 0.1494, 0.7633], ["O", 0.9644, 0.6144, 0.3864], ["O", 0.2488, 0.8895, 0.664], ["O", 0.5202, 0.1673, 0.5407], ["O", 0.9157, 0.1921, 0.611], ["O", 0.0095, 0.1864, 0.1618], ["Ga", 0.5661, 0.7863, 0.2764], ["O", 0.3579, 0.7411, 0.5011], ["Al", 0.7916, 0.4419, 0.9565], ["Al", 0.808, 0.6592, 0.0396], ["Al", 0.2247, 0.28, 0.3549], ["Ga", 0.0487, 0.9142, 0.3534], ["O", 0.4859, 0.9371, 0.0749], ["O", 0.6604, 0.3409, 0.9478], ["O", 0.4088, 0.8481, 0.2809], ["Al", 0.9258, 0.7509, 0.6604], ["Ga", 0.1478, 0.3818, 0.8425], ["O", 0.0773, 0.2569, 0.3969], ["Al", 0.8946, 0.724, 0.2973], ["O", 0.5881, 0.681, 0.3919], ["O", 0.1556, 0.5894, 0.9789], ["Al", 0.375, 0.1202, 0.5648], ["O", 0.0732, 0.9964, 0.0529], ["O", 0.9301, 0.017, 0.4041], ["O", 0.3039, 0.1103, 0.6935], ["Al", 0.4198, 0.727, 0.8471], ["Ga", 0.0167, 0.6312, 0.8879], ["O", 0.9341, 0.4179, 0.5693], ["Al", 0.8533, 0.8364, 0.8864], ["O", 0.9896, 0.7758, 0.9765], ["O", 0.8443, 0.6333, 0.1855], ["Ga", 0.3906, 0.4675, 0.2158], ["O", 0.1837, 0.5554, 0.5289], ["O", 0.884, 0.9851, 0.8809], ["Ga", 0.4482, 0.9875, 0.3457], ["O", 0.0823, 0.7373, 0.6764], ["Al", 0.4634, 0.2568, 0.4057], ["O", 0.2307, 0.2236, 0.2127], ["O", 0.752, 0.0444, 0.5475], ["O", 0.555, 0.4326, 0.7227], ["Al", 0.6633, 0.1584, 0.6071], ["O", 0.5171, 0.6846, 0.7205], ["O", 0.3165, 0.8409, 0.8852], ["Al", 0.0152, 0.0526, 0.919], ["Al", 0.3686, 0.1675, 0.1665], ["O", 0.2919, 0.05, 0.1095], ["O", 0.6045, 0.9326, 0.3434], ["O", 0.3615, 0.363, 0.3261], ["Ga", 0.1224, 0.6563, 0.4251], ["O", 0.8902, 0.7156, 0.7996], ["O", 0.0891, 0.3636, 0.9923], ["O", 0.4625, 0.9135, 0.6976], ["O", 0.2902, 0.4667, 0.0941], ["O", 0.3004, 0.4042, 0.8626], ["Ga", 0.4428, 0.6289, 0.4344]]}, "run_times": ["r²SCAN and HSE06 on the channel's crystal in our DFT code (8 atoms): 227 s on 16 vCPUs (AMD EPYC).", "melt, quench and vibrations of the glass with PET-MAD, 6 runs (125 atoms): 2,132 to 4,314 s each on 4 vCPUs (AMD EPYC).", "r²SCAN relaxation of the glass in our DFT code, 6 runs (125 atoms): 94 to 353 s each on 16 vCPUs (AMD EPYC, Intel Xeon).", "levels of the glass in our DFT code, once with HSE06 and twice with dielectric-dependent PBE0, 6 runs (125 atoms): 272 to 484 s each on 16 vCPUs (AMD EPYC, Intel Xeon).", "melt and quench of the insulator on the channel with PET-MAD, 10 runs (254 atoms): 808 to 1,592 s each on 16 vCPUs (AMD EPYC, Intel Xeon).", "r²SCAN relaxation of the stack in our DFT code, 10 runs (254 atoms): 238 to 955 s each on 16 vCPUs (AMD EPYC, Intel Xeon)."]}